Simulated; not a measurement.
{"formula": "NbOI2", "space_group": "C2", "property": "electronic permittivity and Born charges", "method": {"name": "HSE06 perturbation theory, with the ions held, on the structure from r²SCAN+rVV10", "program": "dft", "known_error": "In our tests of HSE06 on 19 crystals without moments, the electronic permittivity was typically 2% from the measured one, and at worst 35% too low."}, "notes": ["The indices and the reflectance, at normal incidence, hold well below the gap and above the vibrations, and the polarisability is by Clausius and Mossotti's relation. A single permittivity is a mean over directions, and the single index and the reflectance follow from the mean electronic permittivity. The principal indices are listed lowest first, and the birefringence is their spread.", "Tensors have x along a and y in the plane of a and b, and a Born tensor is that of the atom at its site's listed position, with a row for each direction of the field. An element's sites are numbered in the structure's order.", "The structure's stability wasn't tested in HSE06.", "The values leave out spin–orbit coupling."], "caution": "Some of these results are doubtful; see the notes after them.", "structure": {"cell": {"a": 15.341, "b": 3.898, "c": 7.527, "beta": 105.36}, "sites": [["Nb", "4c", 0.0005, 0, 0.2924], ["O", "4c", 0.0008, 0.4703, 0.2877], ["I", "4c", 0.1275, 0.9622, 0.0677], ["I", "4c", 0.1546, 0.9665, 0.5856]], "relaxed_in": "r²SCAN+rVV10", "starting_structure": "a calculated one from the Materials Project"}, "values": {"electronic_permittivity": 6.39, "refractive_index": 2.53, "principal_refractive_indices": [2.277, 2.389, 2.875], "birefringence": 0.598, "reflectance_below_the_gap": 0.187, "electronic_polarisability_Å3_per_formula_unit": 16.6, "electronic_permittivity_tensor": [[5.39, 0, -0.76], [0, 5.71, 0], [-0.76, 0, 8.07]], "born_charges_e": [{"site": "Nb", "mean": 4.71, "tensor": [[2.4, 0.11, -0.32], [0.01, 8.2, -0.02], [-0.33, -0.42, 3.53]]}, {"site": "O", "mean": -3.44, "tensor": [[-0.92, -0.12, 0.15], [-0.02, -7.96, 0.06], [0.15, 0.42, -1.45]]}, {"site": "I1", "mean": -0.9, "tensor": [[-0.65, 0.03, 0.3], [0, -0.21, 0], [0.32, 0, -1.83]]}, {"site": "I2", "mean": -0.37, "tensor": [[-0.82, 0.05, -0.13], [0.05, -0.03, 0.01], [-0.14, 0.02, -0.25]]}]}, "ground_state": {"method": "r²SCAN+rVV10", "program": "dft", "energy_above_hull_meV_per_atom": 0, "magnetic_order": "none"}, "notes_on_the_results": {"notes": ["Light that passes straight through the layers has indices of 2.389 and 2.875, which differ by 0.486.", "Where the gap without exact exchange is narrow or closed, as it is here, HSE06's electronic permittivity can be far off.", "The remaining notes are on the crystal's structure and ground state.", "At its size, the gap in r²SCAN+rVV10 is typically 20 to 40% too narrow, by our tests, and can be under half the real one."]}, "run_times": {"this_property": ["HSE06 single point (8 atoms, 36 k-points): 11 s on 16 vCPUs (AMD EPYC).", "HSE06 DFPT permittivity and Born charges with their ground state (8 atoms, 36 k-points, further k-points of its own for the field's response): 1.9 min on 16 vCPUs (AMD EPYC).", "Together these used 33 vCPU-minutes."]}}